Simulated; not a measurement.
{"property": "binding of a point defect to a dislocation", "host": "GaSb", "host_structure": "zinc-blende", "dislocation": "30° Shockley partial", "burgers_vector": "1/6⟨112⟩, 2.50 Å long", "line": "⟨110⟩", "glide_plane": "{111}", "core": "Sb core", "form": "glide set, with its core atoms paired along the line", "defect": "O in place of Sb", "series": ["Substitutes for Sb, and its vacancy, at the 30° Shockley partial (Sb core) in GaSb, by defect", "O in place of Sb at the dislocations of GaSb, by dislocation"], "definition": "The defect's energy in the perfect crystal less that at its best place found at the core, each over the same cell without it, so that a positive value means attraction. The defect is defined by the atoms added and removed, and may take any shape. The main value has the Fermi level at the middle of each method's own gap, and on each side the charge that HSE06 makes stable there, among those found. The cores' own bands keep their filling.", "cell": "A periodic cell of 576 atoms, 17.3 Å long along the line, has two straight dislocations of opposite sign, joined by a ribbon of intrinsic stacking fault. Each lies 21 Å from the nearest other, and the cell was strained to cancel its mean stress, except along the line. The two cores are chemically unlike, and can carry opposite charges, which shifts each one's electrostatic potential. One dislocation takes the defect.", "method": "Plane-wave PAW DFT in our DFT code, at 0 K, with no vibrations or spin–orbit coupling. Every run has a cutoff of 330 eV (the middle of its fade, and below the program's default for many elements), with our DFT code's larger frozen core for Sb, and Gaussian smearing of 0.01 eV. r²SCAN relaxed the structures, at its own lattice. The values in HSE06 and a dielectric-dependent r²SCAN hybrid (6.4% exact exchange, which is 1/ε∞ in r²SCAN) are single points on those. Each supercell's energy follows our DFT code's search for lower electronic states, magnetic ones included. The reference is a perfect supercell of 576 atoms with the same length along the line. Forces are under 0.02 eV/Å, at the k-point (¼, ¼, ¼). Charged cells have Kumagai and Oba's correction, with r²SCAN's static permittivity (a mean of 16.8), and the two cells are aligned by the potential at the atoms farthest from the cores. A charge counts only where our own test finds its carriers bound to the defect, and not spread through the cell or along a core. A carrier that only a hybrid's own relaxation would trap is missed.", "search": "At the core the learned potential PET-MAD made 64 relaxations, from unlike sites and from random leaps. At each charge of the main search another learned potential relaxed 44 starts. DFT relaxed 21 structures: the lowest of those and some sites picked for their strain or bonding, and at other charges its own lowest and some with a bond opened. The perfect crystal was searched likewise, with 23 in DFT.", "known_errors": "This kind of calculation missed its small check against measurements. In Si, r²SCAN binds neutral O 44% and neutral B 90% more strongly than measured, and neutral Au 53% more weakly, though measurements average over sites. A weaker check of sites, mostly against images of nitride alloys, passed with 9 of 10: in eight cases in GaN, AlN and diamond (four from one experiment) r²SCAN puts the solute on the observed side of the core, as its size alone would, and in GaN it picks the dislocation that gathers more Al, but not the one that gathers more Mg. Binding energies in other hosts, and the charge levels, are unchecked. In 15 repeats, a cell with 1.8 times the atoms changed r²SCAN's binding by 0.025 eV (3%) on average, and by up to 0.08 eV (20%) for a charged dopant in GaAs. In 5, a longer line changed it by 0.016 eV (1%) on average. In 29 random cases, two searches from different seeds, one twice as wide and neither with exchanges of atoms, gave main values within 0.05 eV in 25. For a vacancy and an interstitial in SiC they differed by 0.6 and 0.7 eV (19 and 66%). In 6 cases the energy at some charge differed by over 0.1 eV, so the other charges and the levels are less sure. On 67 bindings in 14 semiconductors, r²SCAN in VASP differed by 0.024 eV (2%) on average, and at most by 0.18 eV (43%), for Cu in InP. That leaves out five in which VASP ended in another spin state, and those in which it gave no value. In 58 tests of r²SCAN, PBEsol and RPBE on small cells, these settings gave forces within 0.5% of those at 600 eV with the default cores.", "doubts": ["A charged defect's binding here includes the electrostatic potential of a charged line, which depends on the distance to the other core, and in a real crystal on its screening.", "Some of these results are doubtful; see the notes after them."], "charge": {"at_the_core": -1, "in_the_perfect_crystal": -1}, "binding_energy_eV": {"r²SCAN": 1.44, "HSE06": 1.49, "dielectric-dependent r²SCAN hybrid": 1.49}, "agreement": "All find attraction. They span 0.05 eV, or 3% of their mean size.", "by_charge": {"+1": {"r²SCAN at the core": "3 Ga at 1.96–2.01 Å, 0.0 μB, and metastable, as freeing carriers to a band gains 0.51 eV", "r²SCAN in the perfect crystal": "3 Ga at 2.01 Å, 0.0 μB"}, "0": {"r²SCAN at the core": "3 Ga at 1.95–2.01 Å, 1.0 μB, and metastable, as freeing carriers to a band gains 0.68 eV", "r²SCAN in the perfect crystal": "3 Ga at 2.00 Å, 1.0 μB"}, "−1": {"r²SCAN at the core": "3 Ga at 1.96–2.04 Å, 0.0 μB", "r²SCAN in the perfect crystal": "3 Ga at 1.96–2.00 Å, 0.0 μB", "binding_eV": {"r²SCAN": 1.44, "HSE06": 1.49}}, "−2": {"r²SCAN at the core": "3 Ga at 1.92–2.10 Å, 1.0 μB, but not stable while the clean core is neutral, so the core itself may hold these carriers", "r²SCAN in the perfect crystal": "3 Ga at 1.93–2.01 Å, 1.0 μB, and metastable, as freeing carriers to a band gains 0.47 eV"}, "−3": {"r²SCAN at the core": "3 Ga at 1.96–1.98 Å, 0.0 μB, but not stable while the clean core is neutral, so the core itself may hold these carriers", "r²SCAN in the perfect crystal": "2 Ga at 1.78–1.80 Å, 0.0 μB, and metastable, as freeing carriers to a band gains 0.41 eV"}}, "charge_levels": {"about": "Transitions between the charges that count, in eV above the perfect crystal's valence edge, so with no shallow, hydrogen-like ones. HSE06 has only the charges that r²SCAN makes stable, or nearly so, in or near its gap, at the core or in the crystal. The core's are given only within the window in which the clean core stays neutral, as judged by the clean array's bands and by opening a bond to trap two carriers.", "r²SCAN": {"crystal's_gap": 0.42, "in_the_perfect_crystal": {"+1/−1": 0.17}, "window": [0.09, 0.36], "at_the_core": "none found", "binding_eV_with_the_Fermi_level_at_the_window's_ends": [1.29, 1.44]}, "HSE06": {"crystal's_gap": 0.78, "in_the_perfect_crystal": {"+1/−1": 0.39}, "window": [0.1, 0.65], "at_the_core": "none found", "binding_eV_with_the_Fermi_level_at_the_window's_ends": [0.92, 1.49]}}, "by_place": {"about": "r²SCAN's binding at each unlike place that it relaxed, with the charge +1 there and in the perfect crystal. It leaves out 3 where the defect didn't hold that charge or the other dislocation changed, which may be lower.", "columns": ["x from the core's middle (Å)", "y", "the clean site's volume (% over the crystal's)", "nearest atoms", "binding (eV)"], "rows": [[1.4, -4.8, -4.3, "3 Ga at 1.96–2.01 Å", 0.6], [10.9, 9.4, 0.1, "3 Ga at 2.01 Å", 0.03, "between the dislocations"]]}, "structures_in_r²SCAN": {"about": "Of the main states. Atoms are given in Å from the guest, with z along the line, and at the core y normal to {111}. The crystal's nearest neighbours are 2.66 Å apart. A Löwdin charge depends on its basis, and suits only a comparison of the two places.", "clean_core": {"period_ang": 8.67, "in_8.67_ang_of_line": {"rings_of_3_4_5_or_7_atoms": {"5": 3}, "atoms_without_their_four_usual_neighbours": {"Sb bonded to 3 Ga and 1 Sb": 2}}, "shortest_and_longest_bonds_ang": {"Ga–Sb": [2.61, 2.76], "Sb–Sb": [2.93, 2.93]}, "least_and_greatest_bond_angle_deg": [92, 123]}, "at_the_core": {"ang_from_the_core's_middle": 1.3, "side": "the extra half-plane's (compressed)", "clean_site's_Voronoi_volume_percent_over_the_crystal's": 8.0, "clean_site's_neighbours": {"Ga": 3, "Sb": 1}, "electron's_potential_energy_at_the_clean_site_over_the_far_atoms'_eV": -0.37, "nearest_atoms": "3 Ga at 1.96–2.04 Å", "ang_off_its_site": 0.8, "host_atoms_that_moved_over_0.3_bonds": 1, "Lowdin_charge_e": -0.68, "moment_added_to_the_cell_muB": 0.0, "charge_correction_eV": 0.03, "atoms": ["O 0.00 0.00 0.00", "Ga 1.70 0.93 -0.29", "Ga -0.10 -1.96 0.04", "Ga -1.62 0.89 0.86", "Sb -0.31 0.27 3.58", "Sb -3.29 0.32 -1.57", "Sb 3.34 0.31 1.78", "Sb 1.05 -3.09 -2.15", "Sb 1.07 -3.18 2.12", "Sb -2.55 -3.10 0.28", "Sb 3.26 0.32 -2.46", "Sb 1.74 3.66 -0.79", "Sb -1.90 3.68 0.97", "Sb -3.72 0.38 2.62", "Ga 2.09 1.21 3.93", "Ga 3.55 -2.32 1.99", "Ga -2.35 1.20 -3.91"]}, "in_the_perfect_crystal": {"nearest_atoms": "3 Ga at 1.96–2.00 Å", "ang_off_its_site": 0.8, "host_atoms_that_moved_over_0.3_bonds": 1, "Lowdin_charge_e": -0.68, "moment_added_to_the_cell_muB": 0.0, "charge_correction_eV": 0.03, "atoms": ["O 0.00 0.00 0.00", "Ga 1.78 0.70 -0.40", "Ga -1.25 0.70 1.33", "Ga -0.76 -1.29 -1.32", "Ga -1.68 0.50 -2.90", "Sb -0.33 -0.14 3.67", "Sb 3.34 -0.14 1.58", "Sb 0.72 -3.48 1.25", "Sb 2.02 3.38 -0.63", "Sb -1.58 3.38 1.44", "Sb 3.15 -0.05 -2.69", "Sb -3.93 -0.05 1.36", "Sb 0.73 -3.35 -2.70", "Ga 2.14 0.80 3.73", "Sb -2.72 -3.35 -0.72", "Ga -0.30 -2.81 3.58", "Ga 3.24 -2.80 1.55", "Sb -1.64 3.24 -2.82", "Ga 0.86 4.39 1.51"]}}, "notes_on_the_results": {"doubts": ["Our DFT code warned of gap_may_close in HSE06 and the dielectric-dependent r²SCAN hybrid."]}, "run_times": ["r²SCAN relaxation of the host alone in the dipole's cell, with a search for lower electronic states, in our DFT code (576 atoms): 65 s on one H100.", "a search of a defect's sites and shapes, with the learned potential PET-MAD, 2 runs (576 atoms): 157 to 200 s each on 16 vCPUs (AMD EPYC).", "r²SCAN relaxation of the defect in the dipole's cell, with a search for lower electronic states, in our DFT code, 21 runs (576 atoms): 63 to 190 s each on one H100.", "relaxations with a learned potential, and not DFT, 10 runs (576 atoms): 4 to 22 s each on one shared H100.", "r²SCAN relaxation of the host after the guest has left, in the dipole's cell, with a search for lower electronic states, in our DFT code, 4 runs (576 atoms): 78 to 126 s each on one H100.", "HSE06 single point of the defect in the dipole's cell, with a search for lower electronic states, in our DFT code, 4 runs (576 atoms): 156 to 164 s each on one H100.", "HSE06 single point of the host alone in the dipole's cell, with a search for lower electronic states, in our DFT code (576 atoms): 136 s on one H100.", "r²SCAN relaxation of carriers that the clean core traps, in the dipole's cell, with a search for lower electronic states, in our DFT code, 2 runs (576 atoms): 65 to 72 s each on one H100.", "HSE06 single point of carriers that the clean core traps, in the dipole's cell, with a search for lower electronic states, in our DFT code (576 atoms): 144 s on one H100.", "dielectric-dependent r²SCAN hybrid single point of the defect in the dipole's cell, with a search for lower electronic states, in our DFT code (576 atoms): 180 s on one H100.", "dielectric-dependent r²SCAN hybrid single point of the host alone in the dipole's cell, with a search for lower electronic states, in our DFT code (576 atoms): 178 s on one H100.", "r²SCAN relaxation of the host alone in the perfect supercell, with a search for lower electronic states, in our DFT code (576 atoms): 57 s on one H100.", "r²SCAN relaxation of the defect in the perfect supercell, with a search for lower electronic states, in our DFT code, 23 runs (576 atoms): 65 to 203 s each on one H100.", "HSE06 single point of the defect in the perfect supercell, with a search for lower electronic states, in our DFT code, 3 runs (576 atoms): 151 to 164 s each on one H100.", "HSE06 single point of the host alone in the perfect supercell, with a search for lower electronic states, in our DFT code (576 atoms): 136 s on one H100.", "dielectric-dependent r²SCAN hybrid single point of the defect in the perfect supercell, with a search for lower electronic states, in our DFT code (576 atoms): 184 s on one H100.", "dielectric-dependent r²SCAN hybrid single point of the host alone in the perfect supercell, with a search for lower electronic states, in our DFT code (576 atoms): 161 s on one H100."]}